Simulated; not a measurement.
{"formula": "Pd7InSb2P2", "space_group": "I4/mmm", "property": "electric field gradients and quadrupole couplings", "method": {"name": "r²SCAN", "program": "dft", "known_error": "In our tests on 74 crystals, 83 quadrupole couplings of various elements lay typically 10% from the measured ones, and within 25% four times in five, though small ones can be far off."}, "notes": ["The gradients are for atoms at rest. Vzz is the tensor's principal value of largest size. A coupling is the size of eQVzz/h, for the isotope's tabulated quadrupole moment Q (Stone, IAEA, INDC(NDS)-0833, 2021). A site's number counts its element's sites in the structure's order.", "Spin–orbit coupling is left out, which can move the gradients at and beside In and Sb. In our tests it moved some heavy elements' by next to nothing, and Bi's in Bi₂Se₃ by over half."], "caution": "Some of these results are doubtful; see the notes after them.", "structure": {"cell": {"a": 3.886, "c": 29.519}, "sites": [["Pd", "2a", 0, 0, 0], ["Pd", "4e", 0, 0, 0.1955], ["Pd", "8g", 0, 0.5, 0.0728], ["In", "2b", 0, 0, 0.5], ["Sb", "4e", 0, 0, 0.2871], ["P", "4e", 0, 0, 0.1163]], "relaxed_in": "r²SCAN", "starting_structure": "a calculated one from the Alexandria database"}, "values": {"sites": {"Pd1": {"Vzz_1e21_V_per_m2": null}, "Pd2": {"Vzz_1e21_V_per_m2": null}, "Pd3": {"Vzz_1e21_V_per_m2": null}, "In": {"Vzz_1e21_V_per_m2": 1.38, "asymmetry": 0.0, "isotope": "115In", "quadrupole_coupling_size_MHz": 25.7, "highest_NQR_line_MHz": 4.29}, "Sb": {"Vzz_1e21_V_per_m2": -8.66, "asymmetry": 0.0, "Vzz_axis": "along c (towards a neighbouring Pd)", "isotope": "121Sb", "quadrupole_coupling_size_MHz": 114, "highest_NQR_line_MHz": 34.1}, "P": {"Vzz_1e21_V_per_m2": -3.81, "asymmetry": 0.0}}}, "ground_state": {"method": "r²SCAN", "program": "dft", "energy_above_hull_meV_per_atom": 82, "magnetic_order": "none"}, "notes_on_the_results": {"notes": ["In 10²¹ V/m², Vzz comes out as −6.18 (asymmetry 0.00) at Pd1, −9.91 (asymmetry 0.00) at Pd2 and +3.4 (asymmetry 0.39) at Pd3. That isn't given as a value, since it's what is left of large parts that cancel, on which our codes have disagreed.", "By Löwdin's projections, Sb's p orbital along the axis of Vzz holds 1.09 electrons, and the two across it 1.04 each on average. These counts move charge from anions to cations, so they compare only between sites with like neighbours, and to about 0.03 electron. In our tests an imbalance of under 0.2 electron followed the gradient poorly.", "At In and P, a coarser mesh of k-points may change the gradient by up to a quarter, or by 0.04 × 10²¹ V/m² where it is small."]}, "run_times": {"this_property": ["r²SCAN single point with electric field gradients (12 atoms, 1,024 k-points): 29 s on 16 vCPUs (Intel Xeon).", "r²SCAN single point with electric field gradients (12 atoms, 400 k-points): 16 s on 4 vCPUs (Intel Xeon).", "r²SCAN single point (12 atoms, 400 k-points): 56 s on 4 vCPUs (Intel Xeon).", "Together these used 13 vCPU-minutes."]}}